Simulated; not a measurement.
{"film": "amorphous Hf₂Si₂O₅N₂", "guest": "Sc", "charge": "+3", "method": "Plane-wave PAW DFT in our DFT code, at Γ, in fixed periodic cells with one added atom of the guest. Many starts were proposed by a learned potential, and r²SCAN found every structure here, with a cutoff of 330 eV, coarse grids and a held total spin. Energies are single points at those structures, with a free spin and the program's search for lower electronic states, in r²SCAN, r²SCAN+rVV10 and PBEsol at 570 eV, and in HSE06 and DD-PBE0 at 510 eV. (The cutoffs are smooth, and the program's warnings quote their upper ends, 10% higher.) Another method may prefer another site, spin or path than r²SCAN's. DD-PBE0 is PBE0 with 1/ε∞ of exact exchange, here 0.27. A full shell with a wide gap was tested for a magnetic state only in r²SCAN. There is no spin–orbit coupling, and no thermal or zero-point term. A cell's highest filled and lowest empty Kohn–Sham levels are given where they lie at the guest, shifted for its images, which can put them outside the gap.", "cells": "The film is modelled by 6 periodic cells, with no surface, which were chosen from 12 for a low energy, a wide gap and few dangling bonds. First the learned potential PET-MAD-S 1.6 quenched them from the melt at a median rate of about 70 K/ps, with springs to keep hot anions from pairing. r²SCAN, in an earlier build of our DFT code, then aged each by keeping whichever of over 100 local disturbances lowered it, and r²SCAN+rVV10 relaxed it to zero stress. This record uses 2 of them.", "check_against_measurements": "This film and charge haven't been checked. In the method's main check, which it missed, singly charged ions' barriers in SiO₂ and As₂Se₃ were about a quarter too low. Six looser comparisons were from 56% too low to 31% too high, and four disputed or doubtful measurements were missed by factors of 2 to 9.", "known_errors": "Cells' barriers scatter by a median 21% of their mean. A missed chain leaves a barrier too high, and a missed site too low. Searched twice as hard from another seed, 11 barriers under 2.8 eV moved by a mean of 7% (37% at worst). Higher ones are usually too high: 11 moved by a mean of 12% (39% at worst), mostly downwards. The RPA, at r²SCAN's structures, differed from 113 full shells' barriers by a mean of 4%, and VASP's r²SCAN from 14 barriers by 1%. In cells four times as large, 9 barriers at charge +1 moved by a mean of 1.4%, and 3 other saddles weren't found again. Real films have rarer and deeper traps, and other defects, than a few small cells do.", "film_alone": {"atoms_in_a_cell": {"Hf": 20, "N": 20, "O": 50, "Si": 20}, "density_g_per_cm3": 6.31, "r²SCAN_permittivity_at_Γ_as_a_median_of_three_cells": {"static": 11.9, "optical": 3.76}, "gap_at_Γ_eV": {"r²SCAN": 3.48, "r²SCAN+rVV10": 3.44, "PBEsol": 3.03, "HSE06": 4.38, "DD-PBE0": 5.3}}, "definitions": "A cell's barrier is the highest top on the lowest chain of hops found that takes the guest from its lowest site to a site at least 10 Å away, and counts from the lowest site. The search, in r²SCAN, pulled the guest from the low sites in many directions, ran elastic bands between some of them, converged the saddles that mattered, and relaxed to both sides of each. The other methods were run only at the first site and r²SCAN's one or two highest tops, so they can miss their own highest. It's that atom's own barrier, with no field and no other defect. The charge is the whole cell's, and the barrier has no correction for its images. The film's strain energy is that of its atoms as they stand, with the guest taken away, over the untouched film. Its lasting change compares the last site with the first, each emptied and relaxed. Two of the film's atoms count as bonded up to 0.33 Å over their covalent radii's sum, unless both are Si, Ge, B or P and they share two or more N, O or C neighbours. A bond is listed as broken or made only if their distance also changes by over 0.5 Å, and a metal's contacts with metals, Si or Ge aren't listed.", "this_charge's_mean_energy_over_the_stablest_at_mid-gap_eV": {"r²SCAN": 0.0, "HSE06": 0.0}, "mean_barrier_eV": {"r²SCAN": 3.48, "r²SCAN+rVV10": 3.49, "PBEsol": 3.25, "HSE06": 3.48, "DD-PBE0": 3.5}, "methods_spread_percent_of_r²SCAN's": 7, "methods_agree_on_the_cells'_order": true, "rates": {"about": "log₁₀ of the rate a second of such a move, from each method's mean barrier, with an assumed prefactor of 10¹³ a second, no field, and the film and the charge unchanged. An error of 0.2 eV is 1.5 powers of ten at 400 °C.", "100 °C": {"r²SCAN": -34.0, "r²SCAN+rVV10": -34.1, "PBEsol": -30.9, "HSE06": -34.0, "DD-PBE0": -34.3, "r²SCAN's_slowest_and_fastest_cells": [-34.1, -34.0]}, "400 °C": {"r²SCAN": -13.1, "r²SCAN+rVV10": -13.1, "PBEsol": -11.3, "HSE06": -13.1, "DD-PBE0": -13.2, "r²SCAN's_slowest_and_fastest_cells": [-13.1, -13.0]}}, "by_cell": {"cell 1": {"search": "3 paths that a learned potential proposed, 257 pulls (11 of them drawing together atoms of the film that had lost a bond) and 13 bands met 136 sites and 29 converged saddles, in 10,825 force calls, of which the last 7,097 gained little or nothing.", "barrier_eV": {"r²SCAN": 3.49, "r²SCAN+rVV10": 3.5, "PBEsol": 3.33, "HSE06": 3.5, "DD-PBE0": 3.53}, "r²SCAN": {"lowest_site": {"film's_bonds_changed": {"broken": {"Hf–N": 1, "Si–N": 1}, "made": {"Si–N": 1}}, "neighbours_Å": "O 2.10, O 2.12, N 2.13, O 2.16, O 2.38, N 2.47, O 2.91", "guest's_Bader_charge_e": 2.09, "cell's_moment_μB": 0, "film's_strain_energy_eV": 4.76, "atoms_within_3.6_Å_of_the_guest_xyz": "O 2.02 0.06 0.56; O 0.39 2.06 0.31; N 0.50 -1.39 -1.53; O -0.10 -0.85 1.98; O -2.00 -1.24 -0.40; N -1.79 1.25 -1.15; O -1.45 1.33 2.14; Si 2.38 -1.47 1.14; Si -2.97 0.08 -0.75; Hf -0.94 -2.75 -1.33; Hf -1.59 2.77 0.49; Hf 2.11 2.14 1.27; N 1.43 -2.84 1.12; Si 1.35 -1.34 -2.97"}, "highest_top": {"distance_from_the_lowest_site_Å": 6.3, "film's_bonds_changed_since_then": {"broken": {"Hf–N": 3, "Hf–O": 7, "Si–N": 1}, "made": {"Hf–N": 3, "Hf–O": 3, "Si–N": 1}}, "neighbours_Å": "N 2.00, O 2.04, O 2.10, O 2.24, O 2.35, O 2.63, O 2.76", "guest's_Bader_charge_e": 2.04, "cell's_moment_μB": 0, "lowest_empty_level": {"over_the_film's_valence_edge_eV": 2.34, "share_on_the_guest": 0.55}, "film's_strain_energy_eV": 5.49, "atoms_within_3.6_Å_of_the_guest_xyz": "N 0.05 -1.27 -1.55; O -1.12 1.57 0.66; O 1.48 -1.42 0.47; O -2.15 -0.31 -0.54; O 1.71 0.83 1.38; Si 1.74 -1.39 -1.25; O 0.93 2.37 -0.63; Si -2.30 1.30 -0.52; O 2.46 0.10 -1.26; Si 1.63 2.36 0.82; Si 2.35 -0.67 1.74; O -0.65 -0.69 3.04; O -1.78 1.88 -1.94; Hf -2.04 -2.22 -1.45; Si -0.94 2.66 1.88"}, "hops": [{"top_eV": 1.57, "neighbours_at_the_top_Å": "O 2.08, N 2.08, O 2.10, O 2.16, O 2.36, N 2.50", "next_site_eV": 0.22, "neighbours_there_Å": "O 2.05, O 2.08, N 2.10, O 2.23, N 2.42, O 2.48", "guest_moves_Å": 0.2, "film's_largest_move_Å": 1.9, "lesser_sites_passed": 2}, {"top_eV": 2.45, "neighbours_at_the_top_Å": "O 1.88, O 2.02, O 2.02, O 2.15, O 2.58, N 2.99", "next_site_eV": 0.7, "neighbours_there_Å": "O 2.00, O 2.11, N 2.13, O 2.17, O 2.24, O 2.32", "guest_moves_Å": 4.2, "film's_largest_move_Å": 1.1, "lesser_sites_passed": 4}, {"top_eV": 3.49, "neighbours_at_the_top_Å": "N 2.00, O 2.04, O 2.10, O 2.24, O 2.35, O 2.63, O 2.76", "next_site_eV": 1.52, "neighbours_there_Å": "O 2.09, O 2.11, O 2.18, O 2.21, N 2.23, O 2.24, N 2.68", "guest_moves_Å": 3.8, "film's_largest_move_Å": 0.6, "lesser_sites_passed": 1}, {"top_eV": 3.35, "neighbours_at_the_top_Å": "O 2.03, O 2.10, O 2.19, O 2.21, O 2.24, N 2.33, N 2.60", "next_site_eV": 1.54, "neighbours_there_Å": "O 2.03, O 2.13, O 2.15, O 2.20, O 2.21, N 2.39, N 2.64", "guest_moves_Å": 0.1, "film's_largest_move_Å": 2.4, "lesser_sites_passed": 2}, {"top_eV": 3.27, "neighbours_at_the_top_Å": "O 2.11, O 2.17, O 2.18, O 2.21, N 2.34, O 2.38, N 2.93", "next_site_eV": 1.37, "neighbours_there_Å": "N 2.06, O 2.15, O 2.17, O 2.23, O 2.32, N 2.39, N 2.84, O 2.96", "guest_moves_Å": 1.0, "film's_largest_move_Å": 1.4}, {"top_eV": 2.51, "neighbours_at_the_top_Å": "N 1.96, O 2.01, N 2.21, O 2.29, O 2.47", "next_site_eV": 0.11, "neighbours_there_Å": "N 2.11, O 2.16, O 2.16, O 2.18, N 2.37, O 2.40, O 2.71", "guest_moves_Å": 3.2, "film's_largest_move_Å": 0.6}], "film's_bonds_changed_at_the_end": {"broken": {"Hf–O": 3}, "made": {"Hf–N": 2, "Hf–O": 2, "Si–O": 1}}, "lasting_change_in_the_film_eV": 0.0}}, "cell 2": {"search": "13 paths that a learned potential proposed, 311 pulls (16 of them drawing together atoms of the film that had lost a bond) and 12 bands met 135 sites and 53 converged saddles, in 13,092 force calls, of which the last 7,495 gained little or nothing.", "barrier_eV": {"r²SCAN": 3.48, "r²SCAN+rVV10": 3.49, "PBEsol": 3.17, "HSE06": 3.46, "DD-PBE0": 3.47}, "r²SCAN": {"lowest_site": {"film's_bonds_changed": {"broken": {"Hf–O": 2, "Si–O": 1}, "made": {"Si–O": 1}}, "neighbours_Å": "O 2.00, O 2.09, O 2.12, O 2.14, O 2.19, N 2.32, O 2.69", "guest's_Bader_charge_e": 2.09, "cell's_moment_μB": 0, "film's_strain_energy_eV": 4.8, "atoms_within_3.6_Å_of_the_guest_xyz": "O -0.95 -1.76 0.00; O -0.31 -0.12 2.06; O -0.13 0.96 -1.89; O 1.72 -0.94 0.85; O -1.94 1.01 0.22; N 1.20 1.91 0.52; O 0.90 -1.33 -2.15; Si 1.14 0.25 -2.64; Hf 0.98 1.30 2.52; Hf 0.60 -1.99 2.41; Si 2.63 1.75 -0.47; Hf -1.79 2.23 -1.44; Hf 0.24 -3.09 -1.08; N 2.58 0.82 -1.94; Si -3.10 0.81 1.36"}, "highest_top": {"distance_from_the_lowest_site_Å": 6.4, "film's_bonds_changed_since_then": {"broken": {"Hf–O": 3, "Si–N": 1, "Si–O": 2}, "made": {"Hf–O": 2, "Si–N": 1, "Si–O": 2}}, "neighbours_Å": "O 1.91, O 1.96, O 1.98, O 2.14, N 2.64, N 2.72, O 2.90", "guest's_Bader_charge_e": 2.01, "cell's_moment_μB": 0, "highest_filled_level": {"over_the_film's_valence_edge_eV": -0.78, "share_on_the_guest": 0.0}, "film's_strain_energy_eV": 6.83, "atoms_within_3.6_Å_of_the_guest_xyz": "O 0.81 1.70 -0.34; O -1.01 0.19 -1.66; O 0.71 -1.82 -0.32; O -1.80 -0.88 0.75; N -1.23 1.58 1.72; N 1.75 -0.01 -2.08; Si -2.50 0.68 1.03; Si 2.05 -1.50 -1.29; O -0.08 -1.36 2.57; Hf 0.14 1.78 -2.34; Hf 0.32 2.89 1.11; Si -0.39 -3.05 -0.57; Si -1.42 -1.98 1.99; O 2.09 -0.14 2.38; N -3.23 0.90 -0.43; Hf -2.99 -1.24 -1.33; N -1.60 -2.71 -1.61; O -1.29 2.90 -1.56; O -0.93 -3.30 1.09"}, "hops": [{"top_eV": 0.89, "neighbours_at_the_top_Å": "O 2.01, O 2.10, O 2.12, O 2.12, O 2.21, N 2.34, O 2.56", "next_site_eV": 0.27, "neighbours_there_Å": "O 2.02, O 2.09, O 2.12, O 2.19, N 2.32, O 2.35, O 2.35", "guest_moves_Å": 0.2, "film's_largest_move_Å": 1.0}, {"top_eV": 2.31, "neighbours_at_the_top_Å": "O 1.88, O 2.04, N 2.12, O 2.40, N 2.57, O 2.69", "next_site_eV": 1.0, "neighbours_there_Å": "O 1.93, N 2.06, O 2.15, N 2.18, O 2.22", "guest_moves_Å": 2.4, "film's_largest_move_Å": 1.8, "lesser_sites_passed": 1}, {"top_eV": 2.85, "neighbours_at_the_top_Å": "O 1.92, N 2.04, N 2.13", "next_site_eV": 0.89, "neighbours_there_Å": "N 2.08, O 2.14, N 2.19, N 2.23, O 2.24", "guest_moves_Å": 2.9, "film's_largest_move_Å": 1.7, "lesser_sites_passed": 4}, {"top_eV": 2.62, "neighbours_at_the_top_Å": "O 1.95, N 2.05, O 2.18, N 2.20, O 2.79, O 2.79", "next_site_eV": 1.83, "neighbours_there_Å": "O 1.99, O 2.00, N 2.11, O 2.11, O 2.38, N 2.55, N 2.95", "guest_moves_Å": 2.3, "film's_largest_move_Å": 1.4, "lesser_sites_passed": 1}, {"top_eV": 3.48, "neighbours_at_the_top_Å": "O 1.91, O 1.96, O 1.98, O 2.14, N 2.64, N 2.72, O 2.90", "next_site_eV": 0.47, "neighbours_there_Å": "O 1.99, O 2.04, O 2.11, O 2.14, O 2.20, O 2.53", "guest_moves_Å": 2.7, "film's_largest_move_Å": 1.1, "lesser_sites_passed": 1}, {"top_eV": 2.91, "neighbours_at_the_top_Å": "O 1.99, O 2.07, O 2.08, O 2.12, O 2.21, O 2.53", "next_site_eV": 1.26, "neighbours_there_Å": "O 1.94, O 2.03, O 2.10, O 2.20, N 2.34, N 2.73", "guest_moves_Å": 4.8, "film's_largest_move_Å": 1.6, "lesser_sites_passed": 1}], "film's_bonds_changed_at_the_end": {"broken": {"Hf–O": 4, "Hf–N": 1, "Si–N": 1, "Si–O": 2}, "made": {"Hf–O": 3, "Si–N": 1, "Si–O": 2}}, "lasting_change_in_the_film_eV": -0.46}}}, "run_times": ["further relaxations at one charge, in r²SCAN at the searches' cutoff, in our DFT code, 2 runs (111 atoms): 81 to 87 s each on one H100.", "a stretch of the search for hops, in r²SCAN at the searches' cutoff, in our DFT code, 4 runs (111 atoms): 375 to 1,038 s each on one H100.", "searches for saddles and their ends with a learned potential, and not DFT, 4 runs (111 atoms): 317 to 576 s each on one shared H100.", "saddles from proposed paths, in r²SCAN at the searches' cutoff, in our DFT code, 2 runs (111 atoms): 95 to 285 s each on one H100.", "single points in r²SCAN, with the search for lower states, in our DFT code, 8 runs (110 to 111 atoms): 232 to 831 s each on 8 vCPUs (AMD EPYC 9755).", "single points in r²SCAN, then r²SCAN+rVV10, then PBEsol, with the search for lower states, in our DFT code, 5 runs (111 atoms): 208 to 271 s each on 8 vCPUs (AMD EPYC 9755).", "single points in HSE06, then DD-PBE0, with the search for lower states, in our DFT code, 5 runs (111 atoms): 17 to 25 s each on one H100.", "relaxations of the film with the guest taken out, in r²SCAN at the searches' cutoff, in our DFT code, 2 runs (110 atoms): 497 to 562 s each on 4 vCPUs (AMD EPYC 9755).", "bands that could complete a lower chain, in r²SCAN at the searches' cutoff, in our DFT code (111 atoms): 61 s on one H100."]}